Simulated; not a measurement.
{"formula": "Ti3Mn2Ge3", "space_group": "P6_3/mcm", "property": "electric field gradients and quadrupole couplings", "method": {"name": "r²SCAN", "program": "dft", "known_error": "In our tests on 74 crystals, none a known magnet or with a U, 83 quadrupole couplings lay typically 10% from the measured ones, but small ones can be far off, and in four salts with nearly degenerate d orbitals Fe's Mössbauer splittings were mostly 1.6 to 3 times too large."}, "notes": ["The gradients are for atoms at rest. Vzz is the tensor's principal value of largest size. A coupling is the size of eQVzz/h, for the isotope's tabulated quadrupole moment Q (Stone, IAEA, INDC(NDS)-0833, 2021).", "The remaining notes are on the crystal's structure and ground state.", "r²SCAN can give a metal moments that are too large, or that the real one lacks, and can choose the wrong order."], "caution": "Some of these results are doubtful; see the notes after them.", "structure": {"cell": {"a": 7.384, "c": 5.142}, "sites": [["Ti", "6g", 0.2461, 0, 0.25], ["Mn", "4d", "1/3", "2/3", 0], ["Ge", "6g", 0.6044, 0, 0.25]], "relaxed_in": "r²SCAN", "starting_structure": "a calculated one from the Alexandria database"}, "values": {"sites": {"Ti": {"Vzz_1e21_V_per_m2": -2.28, "asymmetry": 0.06, "isotope": "49Ti", "quadrupole_coupling_size_MHz": 13.6, "highest_NQR_line_MHz": 2.92}, "Mn": {"Vzz_1e21_V_per_m2": -3.02, "asymmetry": 0.0, "Vzz_axis": "along c (towards a neighbouring Mn)", "isotope": "55Mn", "quadrupole_coupling_size_MHz": 24.1, "highest_NQR_line_MHz": 7.22}, "Ge": {"Vzz_1e21_V_per_m2": 9.2, "asymmetry": 0.48, "isotope": "73Ge", "quadrupole_coupling_size_MHz": 43.6, "highest_NQR_line_MHz": 7.13}}}, "ground_state": {"method": "r²SCAN", "program": "dft", "energy_above_hull_meV_per_atom": 83, "magnetic_order": "antiferromagnetic"}, "notes_on_the_results": {"notes": ["By Löwdin's projections, Mn's d orbitals hold 5.75 electrons, and dxy + dx²−y² − (dxz + dyz)/2 − dz² is −0.07, with z along the axis of Vzz. These counts move charge from anions to cations, so they compare only between sites with like neighbours, and to about 0.03 electron. A positive imbalance makes Vzz more positive, but uneven p orbitals, which aren't counted, often outweigh it.", "At Ti and Ge, a coarser mesh of k-points may change the gradient by up to a quarter, or by 0.04 × 10²¹ V/m² where it is small.", "The gradients are those of the magnetic state, whose order, uneven filling of the orbitals or slight distortion can give a site a gradient or an asymmetry that the structure's symmetry forbids. Where it makes a site's atoms differ, the largest is given. Vzz runs from −2.28 to −2.16 at Ti and from +7.84 to +9.20 at Ge. An NQR line leaves out the hyperfine field of that order, which would split it.", "The remaining notes are on the crystal's structure and ground state.", "A non-collinear magnetic order, of which none was calculated, is likely to be lower.", "In its magnetic order, a distortion shifts atoms by up to 0.01 Å, which is averaged out in the structure that is given."]}, "run_times": {"this_property": ["r²SCAN single point with electric field gradients, 2 runs (32 atoms, spin-polarised): 68 s (144 k-points) and 78 s (245 k-points) on 16 vCPUs (AMD EPYC).", "r²SCAN single point (32 atoms, 245 k-points, spin-polarised): 96 s on 16 vCPUs (AMD EPYC).", "Together these used 65 vCPU-minutes."]}}